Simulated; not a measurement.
{"formula": "La2PtCuSn4", "space_group": "Amm2", "property": "surface energy and work function", "of": {"face": "(0 0 1)", "terminations": ["half a plane of Sn, with La at 1.28 Å beneath it as cut", "half a plane of Sn, with Sn at 1.61 Å and La at 2.81 Å beneath it as cut"]}, "method": {"name": "r²SCAN on a slab", "program": "dft", "known_error": "In our r²SCAN tests, work functions were 0.2 eV too low on average and up to 0.7 (37 faces of 16 crystals), and five elements' mean surface energies within 21% of measurement; compounds' are untested."}, "notes": ["The surface stress is rough: in our test on one face of a metal, it went from 0.8 to 1.9 N/m with the mesh and the thickness.", "The cut leaves half of one plane on each side, and a face that ends in a whole plane can have very different values.", "The cut breaks 23.8 La–Sn (3.49 to 3.67 Å), 4.8 Sn–Sn (2.82 Å) and 2.4 Cu–Sn (2.51 Å) bonds per nm², for the two new faces together.", "The slab's two sides differ, so its energy and stress are their means, and any pair of numbers is in the order of the terminations.", "The slab is bare and stoichiometric. A learned potential (PET-OMat) chose its cut and starting positions, from which r²SCAN relaxed it, with its middle held. A reconstruction may have been missed, and no other thickness was tried.", "The values leave out spin–orbit coupling."], "values": {"mean_surface_energy_J_per_m2": 1.12, "work_function_eV": [4.09, 4.78], "mean_tensile_surface_stress_averaged_over_directions_N_per_m": 0.7, "outer_atoms_move_out_from_slab_middle_A": [{"Sn": -0.04}, {"Sn": 0.1}]}, "structure": {"cell": {"a": 4.63, "b": 4.544, "c": 18.945}, "sites": [["La", "2a", 0, 0, 0], ["La", "2b", 0.5, 0, 0.2159], ["Pt", "2a", 0, 0, 0.7898], ["Cu", "2b", 0.5, 0, 0.435], ["Sn", "2a", 0, 0, 0.3638], ["Sn", "2a", 0, 0, 0.6525], ["Sn", "2b", 0.5, 0, 0.5676], ["Sn", "2b", 0.5, 0, 0.8621]], "relaxed_in": "r²SCAN", "starting_structure": "a calculated one from the Open Quantum Materials Database", "slab": {"atoms": 32, "thickness_A": 18.9, "surface_cell": {"a": 4.54, "b": 9.26, "gamma": 90.0}}}, "ground_state": {"method": "r²SCAN", "program": "dft", "energy_above_hull_meV_per_atom": 9, "magnetic_order": "none"}, "notes_on_the_results": {"notes": ["Another cut of this face gives 1.12 J/m², as the mean of its two sides."]}, "run_times": {"this_property": ["The learned potential PET-OMat, first guess at the structure, which DFT may not use (8 atoms): 13 s on 4 vCPUs (AMD EPYC).", "The learned potential PET-OMat, screening and relaxations of candidate slabs, 3 runs (at most 112 atoms): from 39 s (1 face) to 4.9 min (14 faces) on 16 vCPUs (AMD EPYC), summing to 6.3 min.", "r²SCAN relaxation in a fixed cell, 5 runs (cell with vacuum): from 23 s (16 atoms, 64 k-points, 5 steps) to 4.0 min (64 atoms, 12 k-points, 6 steps) on 16 vCPUs, summing to 9.1 min.", "r²SCAN single point, 10 runs: from 23 s (16 atoms, 144 k-points, cell with vacuum) to 4.0 min (64 atoms, 30 k-points, cell with vacuum) on 16 vCPUs, summing to 17 min.", "Together these used 8.6 vCPU-hours.", "These runs were for 5 cuts of its faces together."]}}